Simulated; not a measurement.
{"formula": "Fe3Pt", "space_group": "I4/mmm", "property": "magnetic moments under pressure", "method": {"name": "r²SCAN, from cells of slightly less and more volume with the shape and atoms relaxed, at 0 K", "program": "dft", "known_error": "In our tests of r²SCAN on three strongly magnetic metals, the net moment's fall with pressure was within 12% of the measured one in two of them, but three times too small in YFe₂, and in 29 crystals whose d ln m/d ln V was 1 or more, another meta-GGA found no magnetic order in half, and typically differed by a factor of two in the rest."}, "notes": ["The values leave out spin–orbit coupling.", "The remaining notes are on the crystal's structure and ground state.", "r²SCAN puts the magnetic metals Cr, Fe and Co too low in energy beside many of their compounds, so one that has been made can seem unstable, most of all where that element is among its competing phases.", "r²SCAN can give a metal moments that are too large, or that the real one lacks, and can choose the wrong order."], "caution": "Some of these results are doubtful; see the notes after them.", "values": {"log_moment_slope_with_log_volume": 0.51, "hydrostatic_bulk_modulus_GPa": 178}, "structure": {"cell": {"a": 3.636, "c": 15.914}, "sites": [["Fe", "4c", 0, 0.5, 0], ["Fe", "4d", 0, 0.5, 0.25], ["Fe", "4e", 0, 0, 0.1254], ["Pt", "4e", 0, 0, 0.376]], "relaxed_in": "r²SCAN", "starting_structure": "a calculated one from the Alexandria database"}, "ground_state": {"method": "r²SCAN", "program": "dft", "energy_above_hull_meV_per_atom": 53, "magnetic_order": "ferromagnetic"}, "notes_on_the_results": {"notes": ["With 2% less and more volume (steps of 0.02 in ln V), and the shape and atoms relaxed, in the same magnetic order, the pressure changes by +3.70 and −3.42 GPa, which is a bulk modulus of 178 GPa. Each 1% of volume changes a by 0.27% and c by 0.46%.", "The integral of the spin density's size, which is 2.55 μB per atom, changes by −1.06% when squeezed and by +0.99% when stretched, so d ln m/d ln V is 0.51. The net moment changes by −0.093 and +0.086 μB per formula unit.", "Its elastic constants didn't settle whether the structure is mechanically stable, and these results are for it with its symmetry kept.", "The remaining notes are on the crystal's structure and ground state.", "The search of magnetic orders also led to another form, with space group Immm and 13.02 Å³ per atom, which is 20 meV per atom lower.", "The crystal lies 53 meV per atom above another structure of this formula, one from Alexandria in space group Pm-3n."]}, "run_times": {"this_property": ["r²SCAN relaxation in a fixed cell, 7 runs (8 atoms, 800 k-points, spin-polarised): from 10 s (1 step) to 22 s (3 steps) on 16 vCPUs (Intel Xeon), summing to 1.8 min."]}}